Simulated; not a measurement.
{"formula": "KBrCl", "space_group": "C2/m", "property": "refractive index and optical absorption", "method": {"name": "r²SCAN+rVV10 by independent particles, moved to HSE06's gap, without excitons, local fields, phonons or spin–orbit coupling", "program": "dft", "known_error": "In our tests on 54 crystals with direct gaps over 1.2 eV, it missed the refractive index measured below the gap by 3% on average, while Abbe numbers were about a quarter too high, and absorption near the edge was often only half the measured."}, "notes": ["Local fields, which are strong in a molecule or a molecular ion, would lower the index most along its bonds, and can halve the birefringence.", "The onsets share the error of HSE06's gap. In our tests on 150 semiconductors to which it gave 1 to 4 eV, HSE06 missed the measured gap by 0.3 eV on average, and was up to about 1 eV too narrow in ionic ones.", "Coordinates of k are in the reciprocal axes of the conventional cell.", "The remaining notes are on the crystal's structure and ground state.", "The gap of a halide in r²SCAN+rVV10 is typically 25 to 35% too narrow, by our tests."], "caution": "Some of these results are doubtful; see the notes after them.", "values": {"refractive_index_at_long_wavelengths": 1.81, "electronic_permittivity": 3.4, "refractive_index_at_589_nm": 1.9, "refractive_index_at_589_nm_by_polarisation": {"at 19° from c": 1.56, "along b": 1.56, "at 17° from a": 2.56}, "birefringence_at_long_wavelengths": 0.783, "birefringence_at_589_nm": 1.0, "abbe_number": 11, "onset_of_direct_absorption_at_1_per_μm_eV": 3.74, "onset_above_band_gap_eV": 0.15, "onset_of_direct_absorption_at_10_per_μm_eV": 3.88, "direct_absorption_at_589_nm_per_μm": 0, "efficiency_of_an_ideal_solar_cell_0.5_μm_thick_by_direct_absorption_percent": 0.4}, "structure": {"cell": {"a": 20.871, "b": 4.337, "c": 4.351, "beta": 92.08}, "sites": [["K", "4i", 0.165, 0, 0.2319], ["Br", "4i", 0.4464, 0, 0.0919], ["Cl", "4i", 0.3149, 0, 0.2712]], "relaxed_in": "r²SCAN+rVV10", "starting_structure": "a calculated one from the Alexandria database"}, "ground_state": {"method": "r²SCAN+rVV10", "program": "dft", "energy_above_hull_meV_per_atom": 16, "magnetic_order": "none"}, "notes_on_the_results": {"notes": ["Every transition is moved up by 0.92 eV, which makes the least direct gap 3.60 eV, as in HSE06. That is also its band gap.", "The transition across r²SCAN+rVV10's least direct gap, at the zone-boundary point k = (1, 0, 0), is forbidden or nearly so: its Kane energy 2|p|²/m is under 0.01 eV. The first transition at that point whose mean Kane energy is 1 eV or more lies 0.16 eV higher.", "Some polarisation reaches 1 per μm at 3.73 eV, and at 4.38 eV all of them do, a spread of 0.65 eV. The first polarisation lies at 18° from a and the last at 18° from c, 89° apart.", "Up to 11 eV, the mean ε₂, smoothed by 0.1 eV, has peaks of 14 at 4.2 eV, 2.2 at 8.1 eV and 4.2 at 10.2 eV.", "The mean indices, the absorption, its onsets and the efficiency are from n and k averaged over the three principal polarisations, whose permittivities are the eigenvalues of the complex tensor. The electronic permittivity is the mean of those eigenvalues in the static limit, and so needn't be the mean index squared.", "At photon energies where a polarisation has a negative ε₁ and an ε₂ under 0.05, it reflects light and hardly absorbs it, so its k counts as zero in the absorption, the onsets and the efficiency.", "Spin–orbit coupling, which is left out, narrows the band gap by 0.07 eV, and may move the onsets by as much."]}, "run_times": {"this_property": ["HSE06 single point with band energies (6 atoms, 64 k-points, bands at 5 k-points): 12 s on 16 vCPUs (AMD EPYC).", "r²SCAN+rVV10 single point with independent-particle optics (6 atoms, 100 k-points, 58 bands, k·p interpolation between the k-points): 13 s on 4 vCPUs (AMD EPYC).", "r²SCAN+rVV10 single point with independent-particle optics (6 atoms, 100 k-points, 1 k-point for the optics, 15 empty bands): 8 s on 4 vCPUs (AMD EPYC).", "Together these used 4.6 vCPU-minutes."]}}